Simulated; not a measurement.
{"formula": "Ag2CO3", "space_group": "C2/c", "property": "electric field gradients and quadrupole couplings", "method": {"name": "r²SCAN", "program": "dft", "known_error": "In our tests on 74 crystals, 83 quadrupole couplings of various elements lay typically 10% from the measured ones, and within 25% four times in five, though small ones can be far off."}, "notes": ["The gradients are for atoms at rest. Vzz is the tensor's principal value of largest size. A coupling is the size of eQVzz/h, for the isotope's tabulated quadrupole moment Q (Stone, IAEA, INDC(NDS)-0833, 2021). A site's number counts its element's sites in the structure's order.", "The remaining notes are on the crystal's structure and ground state.", "r²SCAN puts Cu's and Ag's filled d levels too high, so such a compound's gap is typically 0.8 to 1.5 eV too narrow, and can close."], "structure": {"cell": {"a": 9.43, "b": 5.965, "c": 6.411, "beta": 120.91}, "sites": [["Ag", "8f", 0.1484, 0.0533, 0.237], ["C", "4e", 0, 0.5338, 0.25], ["O", "4e", 0, 0.7482, 0.25], ["O", "8f", 0.1321, 0.4251, 0.3003]], "relaxed_in": "r²SCAN", "starting_structure": "a calculated one from the Open Quantum Materials Database"}, "values": {"sites": {"Ag": {"Vzz_1e21_V_per_m2": 8.55, "asymmetry": 0.64}, "C": {"Vzz_1e21_V_per_m2": 2.65, "asymmetry": 0.02}, "O1": {"Vzz_1e21_V_per_m2": 13.7, "asymmetry": 0.74, "Vzz_axis": "along b (towards a neighbouring C)", "isotope": "17O", "quadrupole_coupling_size_MHz": 8.48, "highest_NQR_line_MHz": 2.34}, "O2": {"Vzz_1e21_V_per_m2": 12.4, "asymmetry": 0.59, "Vzz_axis": "towards a neighbouring C", "isotope": "17O", "quadrupole_coupling_size_MHz": 7.69, "highest_NQR_line_MHz": 2.18}}}, "ground_state": {"method": "r²SCAN", "program": "dft", "energy_above_hull_meV_per_atom": 51, "magnetic_order": "none"}, "notes_on_the_results": {"notes": ["By Löwdin's projections, O1's p orbital along the axis of Vzz holds 1.44 electrons, and the two across it 1.75 each on average; O2's p orbital along the axis of Vzz holds 1.44 electrons, and the two across it 1.75 each on average. These counts move charge from anions to cations, so they compare only between sites with like neighbours, and to about 0.03 electron. In our tests such counts followed large changes of a gradient, but not always those of about 10%.", "The remaining notes are on the crystal's structure and ground state.", "The crystal lies 51 meV per atom above another structure of this formula, a measured one (COD 1007035) in space group P2_1/m."]}, "run_times": {"this_property": ["r²SCAN single point with electric field gradients (12 atoms, 240 k-points): 18 s on 4 vCPUs (AMD EPYC).", "r²SCAN single point (12 atoms, 240 k-points): 25 s on 4 vCPUs (AMD EPYC).", "Together these used 2.9 vCPU-minutes."]}}